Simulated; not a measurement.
{"formula": "AuAlSe2", "space_group": "I-42m", "property": "refractive index and optical absorption", "method": {"name": "r²SCAN+rVV10 by independent particles, moved to HSE06's gap, without excitons, local fields, phonons or spin–orbit coupling", "program": "dft", "known_error": "In our tests on 54 crystals with direct gaps over 1.2 eV, it missed the refractive index measured below the gap by 3% on average, while Abbe numbers were about a quarter too high, and absorption near the edge was often only half the measured."}, "notes": ["If p, d or f levels of Au form a band edge, spin–orbit coupling mixes them, which can shrink the spread between polarisations.", "The onsets share the error of HSE06's gap. In our tests on 150 semiconductors to which it gave 1 to 4 eV, HSE06 missed the measured gap by 0.3 eV on average, and was up to about 1 eV too narrow in ionic ones.", "Coordinates of k are in the reciprocal axes of the conventional cell.", "The remaining notes are on the crystal's structure and ground state.", "The gap in r²SCAN+rVV10 is typically 20 to 30% too narrow, by our tests.", "With spin–orbit coupling a gap in r²SCAN+rVV10 is usually too narrow, so it needn't be nearer the real one than the gap without."], "caution": "Some of these results are doubtful; see the notes after them.", "structure": {"cell": {"a": 5.603, "c": 12.926}, "sites": [["Au", "4e", 0, 0, 0.1084], ["Al", "4d", 0, 0.5, 0.25], ["Se", "8i", 0.2007, 0.2007, 0.3612]], "relaxed_in": "r²SCAN+rVV10", "starting_structure": "a calculated one from the Open Quantum Materials Database"}, "values": {"refractive_index_at_long_wavelengths": 2.62, "electronic_permittivity": 6.84, "refractive_index_at_589_nm": 2.83, "birefringence_at_long_wavelengths": 0.059, "birefringence_at_589_nm": 0.001, "abbe_number": 8.8, "onset_of_direct_absorption_at_1_per_μm_eV": 2.83, "onset_above_band_gap_eV": 0.02, "onset_of_direct_absorption_at_10_per_μm_eV": 3.31, "direct_absorption_at_589_nm_per_μm": 0, "efficiency_of_an_ideal_solar_cell_0.5_μm_thick_by_direct_absorption_percent": 6.6}, "ground_state": {"method": "r²SCAN+rVV10", "program": "dft", "energy_above_hull_meV_per_atom": 91, "magnetic_order": "none"}, "notes_on_the_results": {"notes": ["Every transition is moved up by 0.51 eV, which makes the least direct gap 2.83 eV, as in HSE06. The band gap in HSE06 is 2.81 eV, and without phonons nothing is absorbed between the two.", "The transition across r²SCAN+rVV10's least direct gap, at a point near k = (0.09, 0.08, 1), is allowed: its Kane energy 2|p|²/m is 2.58 eV, as a mean over polarisations (0.23 across c and 7.3 along c).", "Some polarisation reaches 1 per μm at 2.83 eV, and at 3.09 eV all of them do, a spread of 0.26 eV. By axis, it is first reached at 3.09 eV across c and 2.83 eV along c.", "Up to 10 eV, the mean ε₂, smoothed by 0.1 eV, has a peak of 13 at 5.4 eV.", "Sunlight (AM1.5G) offers 3.0 mA/cm² above the band gap of 2.81 eV, of which a film 500 nm thick on a mirror, with no reflection at its front, absorbs 2.9. With only the radiative loss of a perfect absorber with that gap, a film's efficiency would be 6.6%.", "Spin–orbit coupling, which is left out, narrows the least direct gap by 0.25 eV, and may move the onsets by as much. The Abbe number would be lower, with the edge so near to blue light.", "The remaining notes are on the crystal's structure and ground state.", "Another structure of this formula, one built by analogy with a form of AuAlTe₂, in space group Ibam, lies 90 meV per atom below the crystal."]}, "run_times": {"this_property": ["HSE06 single point with band energies (8 atoms, 75 k-points, bands at 8 k-points): 46 s on 16 vCPUs (Intel Xeon).", "r²SCAN+rVV10 single point with independent-particle optics (8 atoms, 75 k-points, 92 bands, k·p interpolation between the k-points): 41 s on 4 vCPUs (Intel Xeon).", "r²SCAN+rVV10 single point with independent-particle optics (8 atoms, 75 k-points, 1 k-point for the optics, 15 empty bands): 35 s on 4 vCPUs (Intel Xeon).", "Together these used 17 vCPU-minutes."]}}